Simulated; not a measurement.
{"formula": "Mg2CrO4", "space_group": "C2/c", "property": "refractive index and optical absorption", "method": {"name": "r²SCAN+U by independent particles, moved to HSE06's gap, without excitons, local fields, phonons or spin–orbit coupling", "program": "dft", "known_error": "We have no test on magnets, and in our tests on 54 other crystals with direct gaps over 1.2 eV, it missed the refractive index measured below the gap by 3% on average."}, "notes": ["The onsets share the error of HSE06's gap. In our tests on 44 magnetic insulators of 3d metals, HSE06 missed the measured gap, mostly an edge of absorption, by 0.7 eV on average, and was usually too wide.", "Coordinates of k are in the reciprocal axes of the conventional cell.", "The remaining notes are on the crystal's structure and ground state.", "r²SCAN+U can choose the wrong magnetic order, or give one to a crystal that really has none.", "With a U, an order of the d orbitals can distort a crystal far more than it really does."], "caution": "Some of these results are doubtful; see the notes after them.", "values": {"refractive_index_at_long_wavelengths": 2.05, "electronic_permittivity": 4.22, "refractive_index_at_589_nm": 2.19, "refractive_index_at_589_nm_by_polarisation": {"nearly perpendicular to the ab plane": 1.96, "at 5° from a": 2.19, "along b": 2.4}, "birefringence_at_long_wavelengths": 0.308, "birefringence_at_589_nm": 0.432, "abbe_number": null, "onset_of_direct_absorption_at_1_per_μm_eV": 2.55, "onset_above_band_gap_eV": 0.16, "onset_of_direct_absorption_at_10_per_μm_eV": 2.78, "direct_absorption_at_589_nm_per_μm": 0, "efficiency_of_an_ideal_solar_cell_0.5_μm_thick_by_direct_absorption_percent": 10.8}, "structure": {"cell": {"a": 8.276, "b": 8.337, "c": 5.885, "beta": 134.48}, "sites": [["Mg", "4a", 0, 0, 0], ["Mg", "4e", 0, 0.3857, 0.25], ["Cr", "4c", 0.25, 0.25, 0], ["O", "8f", 0.0038, 0.2485, 0.9756], ["O", "8f", 0.2365, 0.0259, 0.9825]], "relaxed_in": "r²SCAN+U (U = 1 eV on Cr)", "starting_structure": "a calculated one from the Alexandria database"}, "ground_state": {"method": "r²SCAN+U", "program": "dft", "energy_above_hull_meV_per_atom": 55, "magnetic_order": "ferromagnetic"}, "notes_on_the_results": {"notes": ["Every transition is moved up by 1.72 eV, which makes the least direct gap 2.52 eV, as in HSE06. The band gap in HSE06 is 2.39 eV, and without phonons nothing is absorbed between the two.", "The transition across r²SCAN+U's least direct gap, at a point near k = (0.3, 0, −0.52), is forbidden or nearly so: its Kane energy 2|p|²/m is under 0.01 eV. No transition at that point up to 3.0 eV higher has a mean Kane energy of 1 eV.", "Some polarisation reaches 1 per μm at 2.53 eV, and at 2.67 eV all of them do, a spread of 0.14 eV. The first polarisation lies at 18° from a and the last at 67° from a, 85° apart.", "Up to 10 eV, the mean ε₂, smoothed, has 5 peaks, of which the lowest in energy and the most prominent are 2.4 at 2.9 eV, 2.2 at 3.7 eV, 2.8 at 5.6 eV and 5.7 at 8.1 eV.", "The mean index rises by 0.2977 from 656 to 486 nm, for an Abbe number of 4.0, which doesn't count, since the crystal absorbs at or near those wavelengths.", "Sunlight (AM1.5G) offers 7.6 mA/cm² above the band gap of 2.39 eV, of which a film 500 nm thick on a mirror, with no reflection at its front, absorbs 5.6 by direct transitions. With only the radiative loss of a perfect absorber with that gap, a film's efficiency would be 10.8%. That is as uncertain as the absorption near the edge.", "The shift exceeds the gap that it corrects, so the strength of the absorption near the edge is uncertain. Where that absorption is strong, the index is uncertain too, even at long wavelengths. In a magnet one shift for all transitions is crude, and those within an ion's own shell, which colour many such crystals, are missing.", "The remaining notes are on the crystal's structure and ground state.", "The crystal's structure is within 0.1 Å of space group Imma.", "The crystal's relaxation began in space group Imma with 14 atoms in the primitive cell, and didn't keep that symmetry.", "In our tests on oxides of tetravalent or pentavalent Cr, so narrow a gap in r²SCAN with a U was typically a quarter of HSE06's. So it may be several times too narrow, though the only one that we could set against measurement was too wide."]}, "run_times": {"this_property": ["HSE06 single point with band energies (14 atoms, 48 k-points, bands at 5 k-points, spin-polarised): 45 s on 16 vCPUs (AMD EPYC).", "r²SCAN+U single point with independent-particle optics, 2 runs (14 atoms, 384 k-points, spin-polarised): 41 s (1 k-point for the optics, 28 empty bands) and 6.1 min (46 empty bands) on 16 vCPUs (AMD EPYC).", "Together these used 2.0 vCPU-hours."]}}